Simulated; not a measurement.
{"conductor": "Mo3Si (A15)", "space_group": "Pm-3n (223)", "shape": "a free-standing wire along [111]", "atoms_in_the_bare_cut's_repeat": "Mo12Si4", "nominal_diameter_nm_at_r²SCAN's_lattice": 0.59, "series": ["The wires of Mo3Si (A15) along [111]"], "about": "The ballistic conductance counts the channels that are open along the current, with the atoms at rest. It's the most that this perfect periodic structure could pass, with ideal contacts, and isn't a resistivity: a real line conducts far less once it's longer than a mean free path, and roughness can scatter its surface's states most.", "method": "Plane-wave PAW DFT in VASP, in r²SCAN, PBEsol, RPBE and PBEsol+SOC, at 450 eV, with the datasets Si and Mo_pv, about 11 Å of vacuum and no dipole correction. The structure is r²SCAN's, and in PBEsol and RPBE it's scaled evenly to that method's own bulk volume, without being relaxed again. PBEsol+SOC adds spin–orbit coupling to PBEsol's converged potential, without further self-consistency. The self-consistent run, which gives the work function, has a Gaussian smearing of 0.06 eV, and k-points that span 60 Å or more. In its fixed potential we took the bands and their slopes at 24 k-points in r²SCAN, on a mesh that is 3 times as fine near the Fermi level. Our own script then continued each level linearly across its cell of that mesh, found the chemical potential at 300 K, and averaged the number of open channels over the electrons' energies. The bulk's values are calculated likewise, along the same direction. The nominal diameter and cross-section are those of a cylinder that holds the conductor's atoms at the bulk's mean volume for an atom. The excess energy is at 0 K, over as much of the bulk crystal as its atoms make. 1 fΩ m² is 10⁻¹⁵ Ω m², and one quantum is 77.5 µS.", "structure_found_by": "Of the round cuts of about this diameter through the crystal, we took the one that breaks the fewest bonds for its girth and keeps near the formula, by a count of bonds and not by DFT. It keeps r²SCAN's bulk lattice along its axis, in the shortest repeat. PBEsol relaxed all its atoms, both as cut and from a shaken start with no symmetry. The shaken one ended no lower, to within 6 meV, so r²SCAN then relaxed the other. Longer repeats and other packings weren't searched, so it needn't be the lowest form, and a real wire might reconstruct or break up. r²SCAN's relaxation has 0.1 eV of smearing, and k-points that span 80 Å or more. With those it also tried a start with parallel moments and one with mixed signs. The cell is 0.030 eV lower with moments, so it was relaxed again with them, and the other methods start from those. Each method's final run also started from larger moments, whose state is taken, with no further relaxation, if it's over 3 meV lower. r²SCAN was also searched again with its final run's settings, from parallel and mixed moments, and the lowest settled state is taken if it's over 3 meV lower, in that method alone and with no further relaxation. Another magnetic order may be lower still.", "tests": "Our sums gave free electrons' exact conductance within 1% in one, two and three dimensions, but they can miscount at a node or a small gap, usually upwards, unless the mesh there is very fine. Several metals' bulk conductances are within about 1% of those that a second code, our DFT code, gave by another method, and CoSi's and CuAl2's within 3%. A finer mesh moved most tested bulks' by at most about 1%. In six wires, of Cu, Ru, Mo, NiAl, CoSi and NbAs, a cutoff of 600 eV, 5 Å more vacuum or denser k-points in the self-consistent run moved r²SCAN's conductance by at most 1.3%, its excess energy by 0.2% and its work function by 0.09 eV (2%). Two other settings matter more. ", "lab_check": "The conductance hasn't been checked against measurements. The work functions missed our check, on 24 clean faces of ten elements, in films of 1.5 nm or more, against Derry, Kern and Worth's recommended values (as arXiv:1902.07811 quotes them). On average r²SCAN's were 0.28 eV (5.9%) off, PBEsol's 0.20 eV (4.2%) and RPBE's 0.41 eV (8.7%), mostly too low, where our mark was 5%. Their changes between faces were 38 to 43% off, against a mark of 35%, though about 89% had the right sign.", "doubts": ["Some of these results are doubtful; see the notes after them."], "results": {"r²SCAN": {"ballistic_conductance_along": {"[111]": {"in_quanta_of_2e2_over_h": 0.0149, "per_area_of_the_cross_section_per_fOhm_m2": 0.0042, "the_bulk's_per_fOhm_m2": 0.781, "over_the_bulk's": 0.0054, "quanta_with_the_chemical_potential_shifted_by_eV": {"-0.2": 0.709, "-0.1": 0.206, "+0.1": 0.302, "+0.2": 1.35}, "conductivity_over_the_bulk's_if_all_states_had_one_lifetime": 0.0007}}, "gap_eV": 0.24, "density_of_states_at_the_chemical_potential_per_eV_and_atom_of_the_conductor": 0.0188, "the_bulk's_density_of_states": 0.44, "work_function_eV": 3.77, "excess_energy_eV_per_atom": 1.856, "excess_energy_per_nominal_surface_J_m2": 3.02, "moments_in_the_atoms'_spheres_muB": {"least": -0.34, "most": 0.27, "sum": 0.03}}, "PBEsol": {"lengths_scaled_by": 0.9942, "ballistic_conductance_along": {"[111]": {"in_quanta_of_2e2_over_h": 0.157, "per_area_of_the_cross_section_per_fOhm_m2": 0.0445, "the_bulk's_per_fOhm_m2": 0.772, "over_the_bulk's": 0.0576, "quanta_with_the_chemical_potential_shifted_by_eV": {"-0.2": 0.786, "-0.1": 0.415, "+0.1": 0.567, "+0.2": 0.393}, "conductivity_over_the_bulk's_if_all_states_had_one_lifetime": 0.0037}}, "gap_eV": 0.13, "density_of_states_at_the_chemical_potential_per_eV_and_atom_of_the_conductor": 0.4, "the_bulk's_density_of_states": 0.448, "work_function_eV": 3.87, "excess_energy_eV_per_atom": 1.947, "excess_energy_per_nominal_surface_J_m2": 3.2, "moments_in_the_atoms'_spheres_muB": "none"}, "RPBE": {"lengths_scaled_by": 1.0074, "ballistic_conductance_along": {"[111]": {"in_quanta_of_2e2_over_h": 0.261, "per_area_of_the_cross_section_per_fOhm_m2": 0.0722, "the_bulk's_per_fOhm_m2": 0.765, "over_the_bulk's": 0.0944, "quanta_with_the_chemical_potential_shifted_by_eV": {"-0.2": 0.794, "-0.1": 0.534, "+0.1": 0.781, "+0.2": 0.796}, "percent_in_the_up_spin": 52, "conductivity_over_the_bulk's_if_all_states_had_one_lifetime": 0.0139}}, "gap_eV": 0.06, "density_of_states_at_the_chemical_potential_per_eV_and_atom_of_the_conductor": 0.343, "the_bulk's_density_of_states": 0.475, "work_function_eV": 3.66, "excess_energy_eV_per_atom": 1.625, "excess_energy_per_nominal_surface_J_m2": 2.6, "moments_in_the_atoms'_spheres_muB": {"least": -0.18, "most": 0.18, "sum": 0.06}}, "PBEsol+SOC": {"lengths_scaled_by": 0.9942, "ballistic_conductance_along": {"[111]": {"in_quanta_of_2e2_over_h": 0.171, "per_area_of_the_cross_section_per_fOhm_m2": 0.0486, "the_bulk's_per_fOhm_m2": 0.765, "over_the_bulk's": 0.0635, "quanta_with_the_chemical_potential_shifted_by_eV": {"-0.2": 0.759, "-0.1": 0.407, "+0.1": 0.578, "+0.2": 0.458}, "conductivity_over_the_bulk's_if_all_states_had_one_lifetime": 0.0043}}, "gap_eV": 0.12, "density_of_states_at_the_chemical_potential_per_eV_and_atom_of_the_conductor": 0.418, "the_bulk's_density_of_states": 0.446}}, "agreement_on_the_conductance_per_area": {"[111]": {"range_across_methods_as_percent_of_their_mean": 161, "it_is": "below the bulk's in every method"}}, "inside_the_wire": {"about": "In r²SCAN.", "a_bond_joins_atoms_of_the_ideal_cut_within_A": 3.28, "percent_of_the_bulk's_bonds_lost": 47, "mean_change_in_a_bond's_length_percent": -4.5, "widest_distance_across_between_nuclei_A": 4.9, "percent_of_atoms_that_lost_a_bond": 100}, "structure_in_r²SCAN": {"repeat_A": [[8.4682, 0.0, 0.0]], "currents'_directions": {"[111]": [1.0, 0.0, 0.0]}, "atoms_A": [["Mo", 3.377, 4.995, 7.078], ["Mo", 6.503, 4.452, 8.018], ["Mo", 7.923, 3.187, 6.237], ["Mo", 1.957, 2.82, 6.873], ["Mo", 0.706, 5.261, 7.858], ["Si", 1.309, 4.974, 5.443], ["Si", 5.487, 4.765, 5.496], ["Mo", 4.94, 2.546, 6.291], ["Si", 4.393, 2.967, 8.61], ["Si", 0.102, 3.026, 8.818], ["Mo", 7.525, 5.887, 6.194], ["Mo", 2.354, 4.133, 9.232], ["Mo", 5.035, 6.747, 7.428], ["Mo", 3.248, 3.579, 4.868], ["Mo", 4.845, 5.632, 9.36], ["Mo", 6.631, 1.83, 7.896]], "their_moments_muB": [-0.11, -0.11, 0.26, 0.26, -0.07, 0.0, 0.01, -0.33, 0.01, 0.0, 0.1, 0.1, 0.01, -0.06, 0.01, -0.06]}, "notes_on_the_results": {"doubts": ["It has moments in r²SCAN, unlike the bulk in these runs. r²SCAN tends to overestimate a metal's moments, so they may be too large or spurious.", "The methods differ by over half on the largest moment, which is part of their spread.", "In r²SCAN, PBEsol, RPBE and PBEsol+SOC it has a gap, so only thermal carriers conduct, and their number is very unsure, as these functionals usually underestimate gaps. The work function is then counted from within that gap."]}, "run_times": ["r²SCAN relaxation of a bulk crystal, in VASP, 2 runs (8 atoms): 49 to 105 s each on 16 vCPUs (AMD EPYC, Intel Xeon).", "r²SCAN bands of a bulk crystal, in VASP (8 atoms): 217 s on 32 vCPUs (Intel Xeon).", "PBEsol relaxation of a bulk crystal, in VASP, 2 runs (8 atoms): 30 to 57 s each on 16 vCPUs (AMD EPYC).", "PBEsol bands of a bulk crystal, in VASP (8 atoms): 180 s on 32 vCPUs (AMD EPYC).", "RPBE relaxation of a bulk crystal, in VASP, 2 runs (8 atoms): 27 to 67 s each on 16 vCPUs (AMD EPYC).", "RPBE bands of a bulk crystal, in VASP (8 atoms): 150 s on 32 vCPUs (AMD EPYC).", "PBEsol bands with spin–orbit coupling of a bulk crystal, in VASP (8 atoms): 660 s on 32 vCPUs (AMD EPYC).", "PBEsol relaxation of a wire, in VASP, 2 runs (16 atoms): 275 to 396 s each on 32 vCPUs (AMD EPYC).", "r²SCAN relaxation of a wire, in VASP, 2 runs (16 atoms): 396 to 575 s each on 32 vCPUs (AMD EPYC).", "r²SCAN single point of a wire, in VASP, 5 runs (16 atoms): 285 to 757 s each on 32 vCPUs (AMD EPYC, Intel Xeon).", "r²SCAN relaxation of a wire, in VASP, which ended unfinished (16 atoms): 770 s on 32 vCPUs (AMD EPYC).", "r²SCAN bands of a wire, in VASP (16 atoms): 1,670 s on 32 vCPUs (Intel Xeon).", "r²SCAN single point of a bulk crystal, in VASP (8 atoms): 212 s on 16 vCPUs (AMD EPYC).", "PBEsol bands of a wire, in VASP (16 atoms): 1,355 s on 32 vCPUs (AMD EPYC).", "PBEsol single point of a wire, in VASP (16 atoms): 83 s on 32 vCPUs (AMD EPYC).", "PBEsol single point of a bulk crystal, in VASP (8 atoms): 111 s on 16 vCPUs (AMD EPYC).", "RPBE bands of a wire, in VASP (16 atoms): 1,099 s on 32 vCPUs (AMD EPYC).", "RPBE single point of a wire, in VASP (16 atoms): 141 s on 32 vCPUs (AMD EPYC).", "RPBE single point of a bulk crystal, in VASP (8 atoms): 77 s on 16 vCPUs (AMD EPYC).", "PBEsol bands with spin–orbit coupling of a wire, in VASP (16 atoms): 1,757 s on 32 vCPUs (AMD EPYC)."]}